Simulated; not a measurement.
{"material": "amorphous SiO₂/largely crystalline HfO₂ with an oxide layer of 75% Ti and 25% Hg", "family": "dipole layers between amorphous silica and largely crystalline hafnia", "design": {"dopant": "Ti", "codopant": "Hg", "share": 25}, "added_cations_1e14_per_cm2": {"Hg": 1.81, "Ti": 5.44}, "method": "Learned potentials made this structure. NEP89 quenched the two films, and PET-MAD relaxed them, and then, with every mass set to 25 u, melted the middle of the stack at 5000 K, held it at 3200 K for 4.5 ps, cooled it to 1400 K in 9 ps and then to 100 K, and relaxed it. r²SCAN at 500 eV (PAW, Γ point, dipole correction) then relaxed it for up to 12 steps, towards 0.12 eV/Å. Atoms tagged 0 stayed where the potentials put them, and those tagged 2 moved as one body. The undoped stacks' and crystalline oxides' values were calculated beforehand in the DFT code, with the same PAW files. A threshold shift is the vacuum step of a blank, which is the same stack with a layer of HfO₂, less this stack's.", "check_against_measurements": "This method missed its check: for six elements, differences between mean shifts were 0.32 V off, where 0.25 was allowed and predicting no change gives 0.44. That supports a large change's direction, and not its size. The other quantities are unchecked. No measured shift was compared for Hg. Measured with Ti alone, in other stacks: about +0.25 V for 1 nm of its oxide (Maeng et al., Applied Physics Letters 96, 082905, 2010).", "limits": "There is no silicon channel, gate metal or fixed charge, and the layer was put at the interface by hand. The potentials have no explicit long-range electrostatics. PET-MAD's energies favour large dipoles more than r²SCAN's do, so it probably exaggerates differences between layers. The slab's free faces can set its gap. The melt's height is fixed by an assumed volume for each oxide, which the added thickness mostly repeats.", "note": "This is one small glass. Its step scatters from glass to glass by 0.6 to 1.2 V, depending on the layer, so only the mean of many is a prediction. A state's shares are as the DFT code divides it among the atoms, and another division would give other shares.", "zero_of_the_shifts": "The blank only adds HfO₂ to HfO₂, which should shift nothing, yet its vacuum step lies 0.26 ± 0.05 V from that of the stack with no layer, for an unknown cause. So the zero of these shifts is unsure by about that much, and those from the blank were mostly more negative than the measured ones.", "threshold_shift_of_all_cells_V": {"mean": -0.39, "standard_error": 0.068, "cells": 112, "mean_from_the_stack_with_no_layer": -0.12}, "r2SCAN": {"vacuum_step_hafnia_less_silica_eV": -1.169, "slab_gap_eV": 2.787, "highest_filled_state_shares": {"O": 0.92, "Si": 0.01, "Hf": 0.06, "Ti": 0.01, "Hg": 0.0}, "lowest_empty_state_shares": {"O": 0.41, "Si": 0.02, "Hf": 0.03, "Ti": 0.12, "Hg": 0.43}, "threshold_shift_V": -0.332, "largest_force_left_eV_per_angstrom": 0.206, "dopants": {"Hg": {"effective_coordination_number": 3.09, "oxygen_bond_angstrom": 2.166, "share_of_its_oxygens_on_Si": 0.33, "share_of_its_oxygens_on_Hf": 0.67}, "Ti": {"effective_coordination_number": 4.4, "oxygen_bond_angstrom": 1.875, "share_of_its_oxygens_on_Si": 0.17, "share_of_its_oxygens_on_Hf": 0.78}}, "Si_O_Si_bridges": 42, "oxygens_on_one_Si": 12, "O_O_bonds": 0}, "structure_from_the_learned_potentials": {"cell_angstrom": [10.5, 10.5, 29.0], "elements": "O Si O O O O Si O O O Si O O O Si O O Si O Si O Si O O O Si O Si Si O Si Si O O O O Si O O O O O Si O O O O O Si Si Si Si O O O O O O O O Si O O Si Si Si O O Si O Si O O Hf O Hf Hf Hf Hf O Hf O Hf Hf O O Hf O Hf O Hf O Hf O O Hf O O O Hf O Hf O O O O O O O O O O Hf O O O O O O O O O O O Hf Hf Hf O Hf O O Hf O O O O Hf O Hf O Hf O O O O Ti O O O Hg O O O O Ti O Ti O Hg Ti O Ti O O Ti O", "tags": "0101000010011010010001010111010000100011110111101101010110111110100100111122112212211212121122221111122122211221212221111222122111121211122221211111111111111111111111", "positions_angstrom": [[2.121, 7.28, 5.23], [6.598, 8.774, 9.916], [10.264, 1.556, 7.965], [1.442, 5.047, 11.066], [2.691, 8.242, 7.719], [8.355, 8.876, 6.784], [4.831, 10.38, 6.113], [0.05, 10.174, 6.004], [2.752, 4.632, 14.499], [6.27, 8.581, 8.352], [0.687, 0.964, 6.741], [0.272, 8.65, 14.015], [1.343, 2.554, 9.994], [10.127, 7.461, 5.601], [0.868, 7.175, 13.685], [0.096, 8.623, 8.017], [5.405, 4.219, 6.379], [4.618, 5.1, 10.04], [1.073, 3.748, 7.569], [0.381, 2.865, 8.724], [3.674, 9.359, 5.535], [8.758, 3.817, 10.689], [3.021, 3.514, 5.706], [8.057, 9.453, 10.069], [0.8, 4.905, 5.246], [2.828, 5.84, 15.615], [7.246, 6.26, 13.14], [2.171, 3.21, 14.035], [0.868, 6.426, 5.813], [3.488, 3.918, 10.016], [1.425, 3.586, 5.994], [3.498, 0.993, 8.336], [4.831, 1.484, 5.639], [4.603, 10.494, 7.706], [5.2, 1.78, 11.266], [6.742, 6.724, 6.622], [9.913, 8.779, 6.554], [4.023, 2.496, 7.938], [3.345, 0.662, 9.89], [3.753, 6.361, 10.663], [8.107, 9.502, 12.671], [8.221, 5.316, 10.803], [6.857, 8.356, 6.866], [5.638, 4.466, 11.121], [1.854, 7.251, 12.392], [9.636, 3.675, 9.359], [6.615, 7.378, 10.761], [1.055, 6.288, 7.432], [2.164, 6.496, 11.0], [7.776, 6.619, 11.642], [1.317, 7.613, 8.322], [9.004, 9.165, 11.369], [0.813, 2.128, 5.591], [10.318, 10.044, 11.159], [2.126, 0.716, 7.484], [3.603, 10.387, 12.331], [2.349, 3.018, 12.414], [6.137, 9.443, 5.87], [7.531, 2.77, 10.69], [1.445, 7.402, 9.89], [4.479, 0.383, 11.035], [8.582, 3.558, 14.982], [0.552, 3.252, 14.478], [5.452, 5.758, 6.993], [6.207, 2.997, 11.616], [3.242, 7.932, 6.201], [4.287, 6.706, 6.386], [5.462, 9.712, 10.582], [4.372, 2.923, 6.395], [5.309, 5.519, 8.599], [2.178, 3.604, 10.903], [9.147, 7.538, 11.543], [7.872, 1.659, 16.678], [6.542, 2.525, 15.148], [2.593, 3.472, 21.749], [4.343, 4.887, 22.235], [1.11, 9.191, 15.787], [9.678, 3.43, 19.554], [4.342, 10.134, 22.249], [6.097, 5.999, 21.955], [6.196, 6.178, 14.919], [9.592, 3.469, 21.753], [0.842, 4.884, 22.235], [2.802, 8.809, 19.625], [10.24, 2.447, 17.833], [2.592, 0.747, 21.953], [0.687, 6.325, 18.237], [4.342, 8.76, 23.72], [9.77, 2.079, 15.915], [7.839, 3.511, 23.708], [2.466, 3.409, 19.656], [2.565, 2.213, 18.057], [9.594, 2.218, 23.337], [2.592, 8.72, 21.765], [4.339, 3.515, 23.706], [0.844, 10.132, 22.249], [0.781, 0.631, 16.37], [5.026, 1.601, 16.098], [9.436, 7.363, 19.12], [7.808, 5.865, 18.335], [2.119, 5.45, 17.024], [7.845, 4.884, 22.238], [0.842, 6.318, 23.766], [0.846, 2.12, 20.07], [4.343, 1.076, 23.765], [6.09, 3.474, 21.751], [6.09, 8.722, 21.765], [4.432, 10.055, 20.176], [6.915, 7.611, 18.607], [0.843, 1.074, 23.767], [0.846, 3.513, 23.706], [9.599, 4.938, 18.072], [2.593, 7.465, 23.344], [4.494, 7.721, 19.361], [7.848, 6.318, 23.769], [9.592, 0.741, 21.958], [6.095, 0.747, 21.955], [1.805, 7.155, 19.542], [7.923, 4.718, 20.137], [0.595, 7.951, 17.126], [0.784, 9.79, 20.102], [9.594, 5.997, 21.951], [9.591, 8.718, 21.764], [4.343, 6.32, 23.764], [6.207, 3.387, 19.608], [7.841, 10.132, 22.251], [6.093, 2.222, 23.336], [8.079, 2.183, 19.577], [3.242, 1.051, 16.506], [9.448, 10.364, 18.417], [5.832, 1.663, 18.734], [2.594, 2.223, 23.334], [6.333, 9.814, 17.892], [2.592, 5.999, 21.95], [6.416, 4.529, 18.068], [9.447, 0.83, 14.396], [0.799, 0.766, 18.552], [7.843, 1.073, 23.77], [9.594, 7.465, 23.344], [0.843, 8.76, 23.72], [6.095, 7.468, 23.346], [0.942, 4.694, 19.921], [7.838, 8.759, 23.722], [6.665, 0.527, 14.355], [10.326, 5.942, 13.698], [9.451, 9.038, 19.742], [6.122, 8.332, 15.253], [6.497, 2.971, 13.168], [4.296, 6.447, 15.55], [1.622, 10.167, 11.906], [2.448, 10.071, 18.05], [1.868, 7.044, 14.972], [4.299, 4.15, 20.027], [2.712, 1.951, 14.808], [7.113, 8.445, 16.754], [9.599, 3.543, 12.074], [8.19, 10.085, 14.358], [7.742, 9.801, 20.14], [4.794, 9.919, 14.262], [9.671, 4.249, 13.703], [3.004, 9.73, 15.494], [5.834, 8.844, 19.647], [8.553, 9.206, 16.007], [5.902, 4.334, 15.365], [7.396, 0.858, 18.358], [7.556, 6.536, 16.377]]}, "structure_after_r2SCAN": {"cell_angstrom": [10.5, 10.5, 29.0], "elements": "O Si O O O O Si O O O Si O O O Si O O Si O Si O Si O O O Si O Si Si O Si Si O O O O Si O O O O O Si O O O O O Si Si Si Si O O O O O O O O Si O O Si Si Si O O Si O Si O O Hf O Hf Hf Hf Hf O Hf O Hf Hf O O Hf O Hf O Hf O Hf O O Hf O O O Hf O Hf O O O O O O O O O O Hf O O O O O O O O O O O Hf Hf Hf O Hf O O Hf O O O O Hf O Hf O Hf O O O O Ti O O O Hg O O O O Ti O Ti O Hg Ti O Ti O O Ti O", "tags": "0101000010011010010001010111010000100011110111101101010110111110100100111122112212211212121122221111122122211221212221111222122111121211122221211111111111111111111111", "positions_angstrom": [[2.121, 7.28, 5.23], [6.706, 8.907, 9.876], [10.264, 1.556, 7.965], [1.535, 5.128, 11.127], [2.691, 8.242, 7.719], [8.355, 8.876, 6.784], [4.831, 10.38, 6.113], [0.05, 10.174, 6.004], [2.991, 5.148, 14.188], [6.27, 8.581, 8.352], [0.687, 0.964, 6.741], [0.451, 8.968, 13.892], [1.368, 2.632, 10.007], [10.127, 7.461, 5.601], [1.091, 7.501, 13.655], [0.096, 8.623, 8.017], [5.405, 4.219, 6.379], [4.659, 5.164, 10.049], [1.073, 3.748, 7.569], [0.381, 2.865, 8.724], [3.674, 9.359, 5.535], [8.859, 3.968, 10.716], [3.021, 3.514, 5.706], [8.18, 9.575, 9.946], [0.8, 4.905, 5.246], [3.22, 6.31, 15.344], [7.545, 6.487, 13.119], [2.573, 3.611, 13.96], [0.868, 6.426, 5.813], [3.533, 3.995, 9.965], [1.425, 3.586, 5.994], [3.498, 0.993, 8.336], [4.831, 1.484, 5.639], [4.603, 10.494, 7.706], [5.301, 1.93, 11.253], [6.742, 6.724, 6.622], [9.913, 8.779, 6.554], [4.023, 2.496, 7.938], [3.43, 0.737, 9.909], [3.821, 6.448, 10.637], [8.562, 9.891, 12.535], [8.315, 5.473, 10.736], [6.857, 8.356, 6.866], [5.686, 4.584, 11.151], [1.976, 7.457, 12.304], [9.645, 3.701, 9.346], [6.742, 7.554, 10.785], [1.055, 6.288, 7.432], [2.244, 6.58, 10.991], [7.953, 6.802, 11.58], [1.317, 7.613, 8.322], [9.238, 9.342, 11.176], [0.813, 2.128, 5.591], [10.627, 10.05, 10.813], [2.126, 0.716, 7.484], [3.804, 10.512, 12.364], [2.576, 3.149, 12.383], [6.137, 9.443, 5.87], [7.651, 2.918, 10.858], [1.452, 7.393, 9.87], [4.604, 0.515, 11.038], [9.013, 3.748, 14.871], [0.976, 3.569, 14.461], [5.452, 5.758, 6.993], [6.271, 3.143, 11.688], [3.242, 7.932, 6.201], [4.287, 6.706, 6.386], [5.622, 9.896, 10.535], [4.372, 2.923, 6.395], [5.309, 5.519, 8.599], [2.251, 3.683, 10.88], [9.301, 7.721, 11.44], [8.47, 2.05, 16.715], [6.996, 2.859, 15.184], [3.344, 4.058, 21.73], [5.094, 5.472, 22.216], [1.436, 9.777, 15.556], [10.406, 4.025, 19.528], [5.093, 10.72, 22.229], [6.848, 6.584, 21.935], [6.667, 6.554, 14.942], [10.342, 4.055, 21.734], [1.593, 5.47, 22.216], [3.548, 9.378, 19.605], [10.871, 2.99, 17.808], [3.343, 1.332, 21.933], [1.398, 6.94, 18.119], [5.092, 9.346, 23.701], [10.326, 2.436, 15.971], [8.59, 4.097, 23.688], [3.191, 3.997, 19.622], [3.212, 2.796, 18.022], [10.344, 2.804, 23.318], [3.343, 9.306, 21.746], [5.09, 4.1, 23.686], [1.595, 10.718, 22.229], [1.448, 1.167, 16.437], [5.61, 1.817, 16.136], [10.211, 7.942, 19.077], [8.527, 6.381, 18.284], [2.659, 5.955, 16.819], [8.596, 5.47, 22.219], [1.593, 6.904, 23.746], [1.564, 2.717, 20.066], [5.094, 1.661, 23.746], [6.841, 4.06, 21.732], [6.841, 9.308, 21.746], [5.186, 10.602, 20.171], [7.681, 8.123, 18.654], [1.594, 1.66, 23.747], [1.596, 4.099, 23.686], [10.334, 5.516, 18.024], [3.344, 8.051, 23.325], [5.218, 8.296, 19.27], [8.599, 6.904, 23.749], [10.343, 1.327, 21.938], [6.846, 1.333, 21.935], [2.596, 7.712, 19.378], [8.67, 5.289, 20.113], [1.279, 8.607, 17.025], [1.514, 10.355, 20.087], [10.345, 6.582, 21.931], [10.342, 9.304, 21.744], [5.094, 6.905, 23.745], [6.939, 3.928, 19.612], [8.592, 10.718, 22.231], [6.844, 2.808, 23.316], [8.81, 2.746, 19.579], [3.749, 1.509, 16.484], [10.182, 10.902, 18.379], [6.532, 2.185, 18.79], [3.344, 2.809, 23.315], [7.027, 10.303, 17.914], [3.342, 6.584, 21.93], [7.162, 5.019, 18.051], [10.296, 0.962, 14.532], [1.519, 1.344, 18.577], [8.594, 1.659, 23.751], [10.345, 8.05, 23.325], [1.594, 9.346, 23.701], [6.846, 8.053, 23.327], [1.676, 5.286, 19.872], [8.589, 9.344, 23.702], [7.377, 0.815, 14.42], [10.574, 6.257, 13.799], [10.192, 9.605, 19.709], [6.57, 8.711, 15.345], [6.484, 3.128, 13.259], [4.715, 6.822, 15.198], [1.829, 10.249, 11.809], [3.21, 10.694, 18.108], [2.229, 7.537, 14.816], [5.036, 4.711, 20.003], [3.352, 2.6, 14.86], [7.679, 8.892, 16.757], [9.801, 3.793, 12.048], [8.882, 10.364, 14.26], [8.476, 10.412, 20.108], [5.336, 10.322, 14.31], [10.07, 4.511, 13.655], [3.366, 10.266, 15.328], [6.566, 9.382, 19.636], [9.145, 9.534, 15.955], [6.492, 4.709, 15.46], [8.083, 1.358, 18.457], [8.102, 6.988, 16.361]]}, "run_times": ["melt and quench of 2 cells with the learned potential PET-MAD, 64 runs (166 atoms): 3,304 to 5,383 s each on 4 vCPUs (AMD EPYC, Intel Xeon).", "r²SCAN relaxation, 123 runs (166 atoms): 114 to 1,283 s each on 16 vCPUs (AMD EPYC, Intel Xeon).", "HSE06 single point, 4 runs (166 atoms): 434 to 530 s each on 16 vCPUs (AMD EPYC)."]}